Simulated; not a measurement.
{"formula": "In2SbAs", "space_group": "P-4m2", "property": "a calculation that gave no result", "of": {"calculation": "the Boltzmann equation for a metal", "settings": {"spin-orbit": true, "functional": "PBEsol"}}, "method": {"name": "An attempt at harmonic phonons and their coupling to the electrons by linear response in PBEsol, with spin–orbit coupling, and then at the Boltzmann equation", "program": "dft"}, "caution": "The crystal's structure or ground state is in some doubt; see the notes after the results.", "structure": {"cell": {"a": 4.456, "c": 6.309}, "sites": [["In", "2g", 0, 0.5, 0.2669], ["Sb", "1a", 0, 0, 0], ["As", "1c", 0.5, 0.5, 0.5]], "relaxed_in": "r²SCAN+rVV10", "starting_structure": "an ordered model of a disordered alloy, made by putting other elements into a structure from the Materials Project or the Crystallography Open Database and relaxing it with the learned potential PET-OMat"}, "ground_state": {"method": "r²SCAN+rVV10", "program": "dft", "energy_above_hull_meV_per_atom": 23, "magnetic_order": "none"}, "notes_on_the_results": {"notes": ["No value is given. The calculation couldn't be completed. There were 2 runs, in which the phonons' mesh, the k-points and the Fermi surface's mesh stood for supercells of the following widths. At 13, 38 and 101 Å, the run couldn't be completed. The run at 18, 36 and 107 Å was the last, and gave no result either. The run wasn't on the structure given, but on the one to which it relaxes again in PBEsol without dispersion forces or spin–orbit coupling.", "The remaining notes are on the crystal's structure and ground state.", "Another structure of this formula, one from Alexandria in space group I-42d, lies 13 meV per atom below the crystal.", "The ground state's bands, in r²SCAN+rVV10, touch or overlap only slightly, and that functional can close a real gap."]}, "run_times": {"this_calculation": ["PBEsol single point (4 atoms, 72 k-points): 5 s on 4 vCPUs (AMD EPYC).", "PBEsol relaxation, 2 runs (4 atoms): 6 s (294 k-points, 2 steps) and 33 s (1,694 k-points, 4 steps) on 4 vCPUs (AMD EPYC).", "PBEsol+SOC DFPT electron–phonon coupling with its ground state, Boltzmann resistivity and Eliashberg equations, stopped by an error, 2 runs (4 atoms): 14 min (486 k-points, 18-point q-mesh) and 14 min (256 k-points, 32-point q-mesh) on 60 vCPUs (AMD EPYC).", "Together these used 28 vCPU-hours."]}}